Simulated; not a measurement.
{"formula": "Zr5Al3N", "space_group": "P6_3/mcm", "property": "phonon spectrum", "method": {"name": "harmonic phonons by finite displacements in r²SCAN", "program": "The DFT code for the forces and phonopy 4.13 for the interpolation, with our own scripts for the force constants and sums", "known_error": "In our tests on crystals that r²SCAN makes metals without moments, the entropy at 298 K was typically 2% from the measured one and at worst 13% too low (13 crystals), the highest optical frequency at Γ, without any longitudinal shift, typically 4% and at worst 14% (14), and the zone's boundary wasn't tested."}, "notes": ["The force constants are from frozen waves at 4 distinct wavevectors, on a superlattice that is at least 11 Å across. The softest waves were calculated again with more k-points.", "The electrons are smeared by 0.15 eV, which weakens any anomaly that comes from the Fermi surface.", "The sums over the modes are given whether or not the crystal survives to each temperature, and leave out anharmonicity, thermal expansion and the electrons' part.", "The k-points can move a metal's low modes far: in our tests a denser mesh raised one by half in one metal, and made a large imaginary one real in another.", "An instability that the Fermi surface causes between the calculated wavevectors could be missed, as could a weak one to a uniform strain.", "The Debye temperature is that of a Debye spectrum with the same mean frequency, and can lie far from the usual one, which rests on the sound waves.", "The dispersion's lines are in the reciprocal axes of the conventional cell, and run from Γ up to the wave that doubles the primitive cell. A point with * is interpolated, which is least sure for the lowest branches, and can make a real mode imaginary."], "structure": {"cell": {"a": 8.228, "c": 5.644}, "sites": [["Zr", "4d", "1/3", "2/3", 0], ["Zr", "6g", 0.2228, 0, 0.25], ["Al", "6g", 0.597, 0, 0.25], ["N", "2b", 0, 0, 0]], "relaxed_in": "r²SCAN", "starting_structure": "a calculated one from the Materials Project"}, "values": {"has_imaginary_modes": false, "highest_frequency_cm-1": 570, "optical_frequencies_at_gamma_cm-1": [22, 22, 116, 123, 123, 124, 124, 125, 125, 146, 146, 146, 147, 147, 156, 171, 171, 180, 180, 187, 188, 191, 194, 194, 202, 220, 222, 230, 230, 242, 242, 247, 251, 278, 282, 282, 287, 298, 298, 315, 315, 323, 326, 326, 337, 337, 402, 402, 443, 443, 570], "frequencies_at_zone_boundary_cm-1": {"M": [30, 80, 80, 81, 85, 92, 99, 114, 119, 121, 124, 132, 133, 135, 140, 148, 156, 158, 164, 168, 170, 179, 184, 186, 186, 198, 199, 201, 209, 215, 221, 225, 241, 241, 246, 247, 277, 288, 290, 290, 291, 294, 312, 322, 322, 327, 329, 330, 342, 405, 406, 443, 444, 568], "L": [49, 49, 69, 69, 73, 73, 117, 117, 123, 123, 138, 138, 141, 141, 145, 145, 148, 148, 152, 152, 160, 160, 173, 173, 189, 189, 196, 196, 229, 229, 230, 230, 235, 235, 244, 244, 282, 282, 292, 292, 292, 292, 326, 326, 330, 330, 332, 332, 422, 422, 424, 424, 493, 493], "A": [61, 61, 61, 61, 103, 103, 103, 103, 106, 106, 140, 140, 140, 140, 148, 148, 150, 150, 154, 154, 154, 154, 175, 175, 195, 195, 195, 195, 222, 222, 235, 235, 240, 240, 240, 240, 286, 286, 286, 286, 287, 287, 325, 325, 325, 325, 335, 335, 424, 424, 424, 424, 494, 494]}, "dispersion_cm-1": {"(ζ, 0, 0)": {"ζ = 0": [0, 0, 0, 22, 22, 116, 123, 123, 123, 123, 125, 125, 146, 146, 146, 147, 147, 156, 171, 171, 180, 180, 187, 188, 191, 194, 194, 202, 220, 223, 230, 230, 242, 242, 247, 251, 278, 282, 282, 287, 298, 298, 315, 315, 323, 326, 326, 337, 337, 402, 402, 443, 443, 570], "ζ = 1/4*": [26, 44, 44, 59, 70, 108, 109, 112, 120, 125, 127, 129, 141, 142, 144, 147, 153, 156, 165, 170, 172, 177, 188, 191, 191, 194, 196, 201, 214, 217, 229, 229, 241, 241, 244, 251, 277, 284, 287, 288, 295, 296, 313, 317, 323, 328, 328, 334, 339, 404, 404, 443, 444, 569], "ζ = 1/2": [30, 80, 80, 81, 85, 92, 99, 114, 119, 121, 124, 132, 133, 135, 140, 148, 156, 158, 164, 168, 170, 179, 184, 186, 186, 198, 199, 201, 209, 215, 221, 225, 241, 241, 246, 247, 277, 288, 290, 290, 291, 294, 312, 322, 322, 327, 329, 330, 342, 405, 406, 443, 444, 568]}, "(ζ, ζ, 0)": {"ζ = 0": [0, 0, 0, 22, 22, 116, 123, 123, 123, 123, 125, 125, 146, 146, 146, 147, 147, 156, 171, 171, 180, 180, 187, 188, 191, 194, 194, 202, 220, 223, 230, 230, 242, 242, 247, 251, 278, 282, 282, 287, 298, 298, 315, 315, 323, 326, 326, 337, 337, 402, 402, 443, 443, 570], "ζ = 1/3*": [35, 73, 89, 96, 96, 96, 96, 109, 109, 119, 119, 126, 136, 136, 145, 145, 155, 160, 166, 166, 174, 174, 187, 187, 187, 198, 198, 198, 206, 217, 221, 221, 237, 244, 244, 246, 282, 288, 288, 290, 290, 294, 316, 320, 320, 327, 327, 332, 342, 406, 406, 443, 443, 567], "ζ = 1/2": [30, 80, 80, 81, 85, 92, 99, 114, 119, 121, 124, 132, 133, 135, 140, 148, 156, 158, 164, 168, 170, 179, 184, 186, 186, 198, 199, 201, 209, 215, 221, 225, 241, 241, 246, 247, 277, 288, 290, 290, 291, 294, 312, 322, 322, 327, 329, 330, 342, 405, 406, 443, 444, 568]}, "(0, 0, ζ)": {"ζ = 0": [0, 0, 0, 22, 22, 116, 123, 123, 123, 123, 125, 125, 146, 146, 146, 147, 147, 156, 171, 171, 180, 180, 187, 188, 191, 194, 194, 202, 220, 223, 230, 230, 242, 242, 247, 251, 278, 282, 282, 287, 298, 298, 315, 315, 323, 326, 326, 337, 337, 402, 402, 443, 443, 570], "ζ = 1/4*": [28, 28, 57, 57, 81, 101, 101, 124, 124, 127, 127, 135, 135, 136, 136, 139, 148, 148, 166, 166, 179, 183, 183, 186, 188, 188, 195, 195, 215, 223, 234, 234, 240, 242, 242, 244, 281, 283, 283, 289, 294, 294, 319, 319, 327, 327, 329, 336, 396, 409, 409, 438, 438, 553], "ζ = 1/2": [61, 61, 61, 61, 103, 103, 103, 103, 106, 106, 140, 140, 140, 140, 148, 148, 150, 150, 154, 154, 154, 154, 175, 175, 195, 195, 195, 195, 222, 222, 235, 235, 240, 240, 240, 240, 286, 286, 286, 286, 287, 287, 325, 325, 325, 325, 335, 335, 424, 424, 424, 424, 494, 494]}}, "density_of_states": {"bin_width_cm-1": 40, "percent_of_modes": [1, 6, 8, 19, 17, 10, 6, 12, 10, 0, 6, 2, 0, 1, 1]}, "mean_frequency_cm-1": 222, "mean_frequency_by_element_cm-1": {"Zr": 158, "Al": 260, "N": 430}, "debye_temperature_of_the_mean_frequency_K": 426, "widest_gap_cm-1": 26, "branch_groups": [{"branches": 36, "range_cm-1": [0, 251], "kinetic_energy_percent": {"Zr": 79, "Al": 21}}, {"branches": 6, "range_cm-1": [277, 298], "kinetic_energy_percent": {"Al": 85, "Zr": 14}}, {"branches": 12, "range_cm-1": [312, 570], "kinetic_energy_percent": {"N": 48, "Al": 46}}], "zero_point_energy_meV_per_atom": 41.3, "vibrational_free_energy_meV_per_atom": {"50 K": 41, "100 K": 38, "200 K": 24, "298 K": -1, "600 K": -117, "1000 K": -330}, "vibrational_entropy_J_per_K_mol_atoms": {"50 K": 2.4, "100 K": 8.3, "200 K": 19.7, "298 K": 28.1, "600 K": 44.5, "1000 K": 57.0}, "isochoric_heat_capacity_J_per_K_mol_atoms": {"50 K": 4.9, "100 K": 12.5, "200 K": 19.8, "298 K": 22.3, "600 K": 24.2, "1000 K": 24.7}, "isochoric_specific_heat_at_298_K_J_per_g_K": 0.365, "mean_on_site_force_constant_N_per_m": {"Zr": 155, "Al": 116, "N": 157}, "rms_displacement_along_one_axis_at_298_K_Å": {"Zr": 0.083, "Al": 0.105, "N": 0.074}, "rms_displacement_along_one_axis_at_0_K_Å": {"Zr": 0.038, "Al": 0.055, "N": 0.055}, "rms_displacement_by_axis_at_298_K_Å": {"Zr": {"c": 0.076, "perpendicular to c": 0.086}, "Al": {"c": 0.143, "perpendicular to c": 0.079}, "N": {"c": 0.07, "perpendicular to c": 0.076}}}, "ground_state": {"method": "r²SCAN", "program": "dft", "energy_above_hull_meV_per_atom": 52, "magnetic_order": "none"}, "notes_on_the_results": {"notes": ["The zone's boundary is listed only where a wave doubles the cell. The softest mode there has 71% of its kinetic energy on Zr and 29% on Al. Al moves furthest."]}, "run_times": {"this_property": ["r²SCAN single point, 41 runs: from 16 s (18 atoms, 360 k-points) to 12 min (36 atoms, 384 k-points) on 16 vCPUs, summing to 2.5 h.", "phonopy, phonon spectrum and thermal properties from given force constants (18 atoms): 2 s on 4 vCPUs (AMD EPYC).", "phonopy, phonon density of states from given force constants (18 atoms): 2 s on 4 vCPUs (AMD EPYC).", "phonopy, phonon dispersion from given force constants (18 atoms): 2 s on 4 vCPUs (AMD EPYC).", "Together these used 40 vCPU-hours."]}}